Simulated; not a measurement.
{"formula": "Sc4ZrO", "space_group": "C2/c", "property": "magnetic ground state among collinear orders", "method": {"name": "r²SCAN", "program": "dft", "known_error": "On metals with no moment on V to Ni or in an f shell in our tests, it told rightly whether a magnet has a net moment or is an antiferromagnet in 4 of 7, gave moments to 7 of 18 that have no magnetic order, and made weak magnets' moments several times too large. Its competing phases and elements may have used one too. Put on one zero, their energies agreed within 0.13 meV per atom in nine of ten, but about one magnetic run in fifty ended in another state."}, "notes": ["The moments are spins alone, and a site's is that within a sphere whose radius is about 0.4 of its atom's shortest bond.", "A label such as Sc1 counts that element's sites, in the structure's order."], "caution": "Some of these results are doubtful; see the notes after them.", "values": {"magnetic_order": "antiferromagnetic", "kind_of_order_is_decided_in_this_method": false, "net_moment_μB_per_formula_unit": 0.0, "site_moments_μB": {"Sc1": [0.11, -0.11], "Sc2": [0.15, -0.15]}, "list_of_orders": [{"order": "the ground state's order (spins opposed in all of the Sc1–Sc1 pairs at 3.20 Å and none at 3.23 Å)", "energy_meV_per_magnetic_atom": -2.1}, {"order": "parallel spins", "energy_meV_per_magnetic_atom": 0}, {"order": "no moments", "energy_meV_per_magnetic_atom": 5.5}]}, "structure": {"cell": {"a": 14.348, "b": 5.662, "c": 6.083, "beta": 105.02}, "sites": [["Sc", "8f", 0.1001, 0.0929, 0.9423], ["Sc", "8f", 0.2025, 0.4362, 0.6631], ["Zr", "4e", 0, 0.4018, 0.25], ["O", "4c", 0.25, 0.25, 0]], "relaxed_in": "r²SCAN", "starting_structure": "a calculated one from the Alexandria database"}, "ground_state": {"method": "r²SCAN", "program": "dft", "energy_above_hull_meV_per_atom": 25}, "notes_on_the_results": {"notes": ["By their coarse meshes of k-points, the list's energies can be several meV off.", "The magnetic order is undecided, since the lowest states are too close to rank with confidence. One of them has a net moment of 2.4 μB per formula unit, and the values are for another. Spins are parallel out to 3.18 Å, and opposed in all of the Sc1–Sc1 pairs at 3.20 Å and in none of the Sc2–Sc2 pairs at 3.20 Å. The pairs that O bridges at over 140° are Sc–O–Sc at 4.45 to 4.54 Å (180°), all parallel. DFT often gives a metal weak moments that the real one lacks, so this one's may not be real.", "This is the lowest state found from 53 collinear starts. The list's distances and energies, per Sc, are from rougher runs with fewer k-points, on the structure relaxed from parallel spins. With the two compared states relaxed and with the full k-points, this state lies 3.6 meV per Sc below parallel spins."]}}